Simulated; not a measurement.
{"formula": "Fe2Rh4ZnAl", "space_group": "P4/mmm", "property": "magnetocrystalline anisotropy and orbital moments", "method": {"name": "r²SCAN with spin–orbit coupling, in the projected form, by second variation, summed by tetrahedra", "program": "dft", "known_error": "On 20 ferromagnetic metals in our tests, given their measured structures and orders, it had the measured easy direction for 16 and the anisotropy constant within a factor of two for 10, but another order can reverse its sign. r²SCAN has no unique form for spins that can tilt. On 60 random magnets with small cells, in the DFT code but with smearing, older PAW data and coarser k-meshes, the spin–orbit part in its multicollinear form, which we trust less, differed from the projected form's by a median of 21%, and had the other sign for 6. In the projected form, second variation came within 10% of self-consistent runs for 56 of the 58 of those that had both."}, "notes": ["The anisotropy is for 0 K, and includes the dipolar energy. We haven't tested the orbital moments against measurements.", "An element's sites are numbered as they come in the structure.", "The remaining notes are on the crystal's structure and ground state.", "r²SCAN can give a metal moments that are too large, or that the real one lacks, and can choose the wrong order."], "caution": "Some of these results are doubtful; see the notes after them.", "values": {"anisotropy_constant_MJ_per_m3": -0.058, "anisotropy_energy_meV_per_magnetic_atom": -0.019, "easy_plane_at_right_angles_to": "c", "direction_is_clear_of_the_k_point_error": false, "spin_magnetisation_T": 0.99, "orbital_moments_μB": {"spins along c": {"Fe1": 0.061, "Fe2": 0.057, "Rh": 0.033}, "spins along a": {"Fe1": 0.058, "Fe2": 0.06, "Rh": 0.033}}}, "structure": {"cell": {"a": 4.216, "c": 5.969}, "sites": [["Fe", "1a", 0, 0, 0], ["Fe", "1d", 0.5, 0.5, 0.5], ["Rh", "4i", 0, 0.5, 0.2474], ["Zn", "1b", 0, 0, 0.5], ["Al", "1c", 0.5, 0.5, 0]], "relaxed_in": "r²SCAN", "starting_structure": "a calculated one from the Open Quantum Materials Database"}, "ground_state": {"method": "r²SCAN", "program": "dft", "energy_above_hull_meV_per_atom": 0, "magnetic_order": "ferromagnetic"}, "notes_on_the_results": {"notes": ["Spin–orbit coupling is added to the collinear state by second variation. In r²SCAN the spin moments within atomic spheres are Fe1 3.41, Fe2 3.44, Rh 0.65, Al −0.04 μB. The magnetic atoms are taken to be those of Fe1 and Fe2.", "The spins come out lying in the plane at right angles to c. Along c they cost 0.0193 meV per magnetic atom more, so K = −0.058 MJ/m³, to within about 0.032 from the k-points and how they are summed. K is too near its error, so which direction is easier isn't settled.", "In meV per magnetic atom, the energy along a less that along c is made of −0.0119 from spin–orbit coupling in second variation with smearing, −0.0074 from removing the smearing and +0.0001 from the dipolar fields between the atoms (without a sample's shape). Half the change in each element's spin–orbit energy is Fe −0.0017, Rh −0.0074, Zn −0.0015, Al +0.0004. That splits what two elements cause together equally between them, and would add up to the first part if second order were exact. The shares leave out what removing the smearing adds, so they are at best a rough guide to which element causes the anisotropy.", "Orbital moments are means over a site's atoms, projected on orthogonalised (Löwdin) atomic orbitals, in second variation, and positive where parallel to the atom's spin.", "The anisotropy field 2|K|/M would be 0.147 T, but no field, magnetic hardness or energy product is given as a value, since K's sign isn't settled.", "The dipolar part is summed over the spin density of the run without spin–orbit coupling. It leaves out each atom's field on itself, taking an atom to be all the points that lie nearest to it.", "In its projected form, r²SCAN sees the spin density only along the direction that is being tested, so a tilt of the spins away from that direction has no exchange field.", "The finest k-mesh has 4,536 points. The directions' energies are summed on it by tetrahedra, which have no smearing but converge more slowly with the k-mesh. The density, the spin and orbital moments and the elements' shares have a Gaussian smearing of 0.1 eV. The PAW data and the cutoff, of 561 eV, are the defaults of the DFT code."]}, "run_times": {"this_property": ["r²SCAN single point (8 atoms, 567 k-points, spin-polarised): 23 s on 4 vCPUs (Intel Xeon).", "NumPy and SciPy, dipolar sum over the spin density: 4 s on 4 vCPUs (Intel Xeon).", "r²SCAN single point with force-theorem magnetic anisotropy, continued from the converged state (8 atoms, 567 k-points, 4,536-point k-mesh for the non-self-consistent bands, spin-polarised): 3.5 min on 4 vCPUs (Intel Xeon).", "Together these used 16 vCPU-minutes."]}}